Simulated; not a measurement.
{"formula": "Ag5InF8", "space_group": "C2/m", "property": "electronic permittivity and Born charges", "method": {"name": "HSE06 perturbation theory, with the ions held, on the structure from r²SCAN", "program": "dft", "known_error": "In our tests of HSE06 on 19 crystals without moments, the electronic permittivity was typically 2% from the measured one, and at worst 35% too low."}, "notes": ["The indices and the reflectance, at normal incidence, hold well below the gap and above the vibrations, and the polarisability is by Clausius and Mossotti's relation. A single permittivity is a mean over directions, and the single index and the reflectance follow from the mean electronic permittivity. The principal indices are listed lowest first, and the birefringence is their spread.", "Tensors have x along a and y in the plane of a and b, and a Born tensor is that of the atom at its site's listed position, with a row for each direction of the field. An element's sites are numbered in the structure's order.", "The structure's stability wasn't tested in HSE06.", "The remaining notes are on the crystal's structure and ground state.", "r²SCAN puts Cu's and Ag's filled d levels too high, so such a compound's gap is typically 1 to 2 eV too narrow, and can close."], "caution": "Some of these results are doubtful; see the notes after them.", "structure": {"cell": {"a": 9.664, "b": 7.501, "c": 7.235, "beta": 123.35}, "sites": [["Ag", "2a", 0, 0, 0], ["Ag", "4e", 0.25, 0.25, 0], ["Ag", "4i", 0.3977, 0, 0.5967], ["In", "2c", 0, 0, 0.5], ["F", "4i", 0.2465, 0, 0.7699], ["F", "4i", 0.2899, 0, 0.2132], ["F", "8j", 0.0499, 0.1884, 0.332]], "relaxed_in": "r²SCAN", "starting_structure": "a calculated one from the Alexandria database"}, "values": {"electronic_permittivity": 2.74, "refractive_index": 1.65, "principal_refractive_indices": [1.647, 1.653, 1.663], "birefringence": 0.016, "reflectance_below_the_gap": 0.061, "electronic_polarisability_Å3_per_formula_unit": 19.2, "electronic_permittivity_tensor": [[2.74, 0, 0.01], [0, 2.71, 0], [0.01, 0, 2.76]], "born_charges_e": [{"site": "Ag1", "mean": 1.34, "tensor": [[1.5, 0, 0.03], [0, 0.96, 0], [0.12, 0, 1.58]]}, {"site": "Ag2", "mean": 1.3, "tensor": [[0.87, 0.05, 0.04], [0.07, 1.57, -0.04], [0.01, -0.03, 1.46]]}, {"site": "Ag3", "mean": 1.37, "tensor": [[1.35, 0, -0.02], [0, 1.47, 0], [0.01, 0, 1.27]]}, {"site": "In", "mean": 3.17, "tensor": [[3.04, 0, -0.02], [0, 3.03, 0], [-0.14, 0, 3.44]]}, {"site": "F1", "mean": -1.22, "tensor": [[-1.3, 0, 0.07], [0, -1.03, 0], [0.05, 0, -1.32]]}, {"site": "F2", "mean": -1.25, "tensor": [[-1.13, 0, -0.18], [0, -1.15, 0], [-0.19, 0, -1.46]]}, {"site": "F3", "mean": -1.23, "tensor": [[-1.03, -0.07, 0.04], [-0.11, -1.43, 0.06], [0.06, 0.04, -1.23]]}]}, "ground_state": {"method": "r²SCAN", "program": "dft", "energy_above_hull_meV_per_atom": 42, "magnetic_order": "none"}, "notes_on_the_results": {"notes": ["Where the gap without exact exchange is narrow or closed, as it is here, HSE06's electronic permittivity can be far off.", "The remaining notes are on the crystal's structure and ground state.", "Another structure of this formula, one built by analogy with a form of ErAg₅F₈, in space group I-4, lies 28 meV per atom below the crystal."]}, "run_times": {"this_property": ["HSE06 single point (14 atoms, 36 k-points): 22 s on 16 vCPUs (AMD EPYC).", "HSE06 DFPT permittivity and Born charges with their ground state (14 atoms, 36 k-points, further k-points of its own for the field's response): 3.4 min on 16 vCPUs (AMD EPYC).", "Together these used 60 vCPU-minutes."]}}